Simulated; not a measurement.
{"formula": "Ca5MgAg6", "space_group": "Immm", "property": "relaxed structure and formation energy", "method": {"name": "r²SCAN", "program": "dft", "known_error": "On alloys and other crystals with few anions or none in our tests, it missed measured formation enthalpies by 0.05 eV per atom and volumes by 1.5% on average. Its competing phases and elements may have used any of our builds. Put on one zero, their energies agreed within 0.13 meV per atom in nine of ten, but about one magnetic run in fifty ended in another state."}, "notes": ["A learned potential took the relaxation's first steps, and DFT finished it. No distortion of lower symmetry was looked for, except any that an order of spins or orbitals brings, so the crystal may be unstable against one.", "The hull is built from a list of measured and predicted phases of these elements, in the same method. Most of those were relaxed by a learned potential and then loosely by DFT, which in a few left the potential's cell as it was.", "In our tests the cohesive energies of 22 transition metals missed by 0.4 eV per atom on average, and a compound carries its elements' errors in proportion.", "The states at the Fermi level are averaged over about 0.1 eV.", "A label such as Ca1 counts that element's sites, in the structure's order.", "The formation energy is relative to fcc Ca, hcp Mg and fcc Ag.", "Our list of phases has no other structure of this formula, so none was compared."], "values": {"formation_energy_eV_per_atom": -0.251, "energy_above_hull_meV_per_atom": 40, "cohesive_energy_eV_per_atom": 2.7, "band_gap_eV": 0.0, "states_at_fermi_level_per_eV_per_atom": 0.59, "unenhanced_sommerfeld_coefficient_mJ_per_K2_per_mol_of_atoms": 1.4, "density_g_per_cm3": 5.05, "volume_Å3_per_atom": 23.91, "magnetic_order": "none", "dimensions_of_bonding": 3, "is_polar": false, "nearest_neighbours_Å": {"Mg–Ag": 2.9, "Ca–Ag": 3.08}, "neighbours": {"Ca1": "8 Ag (4 at 3.10 and 4 at 3.31 Å), 2 Mg at 3.58 Å and 4 Ca at 3.60 Å", "Ca2": "8 Ag (4 at 3.08, 2 at 3.11 and 2 at 3.25 Å) and 4 Ca (2 at 3.59 and 2 at 3.61 Å)", "Ca3": "8 Ag (2 at 3.22, 2 at 3.24 and 4 at 3.26 Å) and 6 Ca (2 at 3.59, 2 at 3.60 and 2 at 3.61 Å)", "Mg": "8 Ag (4 at 2.90 and 4 at 3.02 Å) and 2 Ca at 3.58 Å", "Ag1": "2 Mg at 3.02 Å, 5 Ag (1 at 3.08 and 4 at 3.54 Å) and 6 Ca (2 at 3.11, 2 at 3.22 and 2 at 3.31 Å)", "Ag2": "1 Mg at 2.90 Å, 7 Ca at 3.08 to 3.26 Å and 3 Ag (1 at 3.25 and 2 at 3.54 Å)"}, "lowest_mixture_of_other_formulas": [{"formula": "CaAg", "space_group": "Pnma", "share_of_atoms": 0.833, "formation_energy_eV_per_atom": -0.308, "structure_is_by_analogy": true}, {"formula": "MgAg", "space_group": "Pm-3m", "share_of_atoms": 0.167, "formation_energy_eV_per_atom": -0.211, "structure_is_from": "the Materials Project"}], "energy_above_that_mixture_meV_per_atom": 40}, "structure": {"cell": {"a": 5.202, "b": 7.162, "c": 15.402}, "sites": [["Ca", "2a", 0, 0, 0], ["Ca", "4i", 0, 0, 0.3243], ["Ca", "4j", 0.5, 0, 0.1619], ["Mg", "2d", 0.5, 0, 0.5], ["Ag", "4h", 0, 0.2148, 0.5], ["Ag", "8l", 0, 0.2734, 0.1559]], "relaxed_in": "r²SCAN", "before_relaxation": {"source": "a calculated one from the Alexandria database", "space_group": "Immm", "cell": {"a": 5.245, "b": 7.2, "c": 15.553}, "sites": [["Ca", "2a", 0, 0, 0], ["Ca", "4i", 0, 0, 0.3258], ["Ca", "4j", 0.5, 0, 0.1631], ["Mg", "2d", 0.5, 0, 0.5], ["Ag", "4h", 0, 0.2201, 0.5], ["Ag", "8l", 0, 0.2709, 0.1568]]}}, "notes_on_the_results": {"notes": ["The CaAg in the mixture lies 2 meV per atom below a measured form, which is in space group Cmcm (COD 1509163).", "The relaxed crystal is itself among the listed phases, one from Alexandria.", "No lower state came from starting with parallel or opposed spins."]}, "run_times": {"relaxation_and_ground_state": ["The learned potential PET-MAD, first guess at the structure, which DFT may not use (12 atoms): 10 s on 4 vCPUs (Intel Xeon).", "r²SCAN single point, 10 runs (12 atoms): from 12 s (135 k-points, light settings) to 34 s (135 k-points, spin-polarised, light settings) on 4 vCPUs (AMD EPYC), summing to 3.9 min.", "r²SCAN single point (12 atoms, 320 k-points): 11 s on 16 vCPUs (AMD EPYC).", "r²SCAN relaxation (12 atoms, 135 k-points, 5 steps): 9 s on 16 vCPUs (AMD EPYC).", "r²SCAN single point with band energies (12 atoms, 160 k-points, bands at 162 k-points): 20 s on 16 vCPUs (Intel Xeon).", "Together these used 27 vCPU-minutes."]}}